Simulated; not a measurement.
{"formula": "Ba3Sc2O6", "space_group": "I4/mmm", "property": "relaxed structure and formation energy", "method": {"name": "r²SCAN", "program": "dft", "known_error": "On oxides and halides in our tests, it missed measured formation enthalpies by 0.07 eV per atom and volumes by 1% on average. Its competing phases and elements may have used any of our builds. Put on one zero, their energies agreed within 0.13 meV per atom in nine of ten, but about one magnetic run in fifty ended in another state."}, "notes": ["A learned potential took the relaxation's first steps, and DFT finished it. No distortion of lower symmetry was looked for, except any that an order of spins or orbitals brings, so the crystal may be unstable against one.", "The hull is built from a list of measured and predicted phases of these elements, in the same method. Most of those were relaxed by a learned potential and then loosely by DFT, which in a few left the potential's cell as it was.", "In our tests the cohesive energies of 22 transition metals missed by 0.4 eV per atom on average, and a compound carries its elements' errors in proportion.", "A label such as Ba1 counts that element's sites, in the structure's order.", "The formation energy is relative to bcc Ba, hcp Sc (ferromagnetic in r²SCAN, unlike the real metal; the moments lower that metal by about 40 meV per Sc atom) and O₂ molecules.", "Our list of phases has no other structure of this formula, so none was compared.", "The gap in r²SCAN is typically 20 to 30% too narrow, by our tests."], "values": {"formation_energy_eV_per_atom": -3.325, "energy_above_hull_meV_per_atom": 0, "cohesive_energy_eV_per_atom": 6.16, "band_gap_eV": 2.41, "gap_is_direct": true, "least_direct_gap_eV": 2.41, "density_g_per_cm3": 5.38, "volume_Å3_per_atom": 16.76, "magnetic_order": "none", "dimensions_of_bonding": 3, "is_polar": false, "nearest_neighbours_Å": {"Sc–O": 1.96, "Ba–O": 2.66}, "neighbours": {"Ba1": "8 O at 2.77 Å [distorted BaO₈ cube]", "Ba2": "9 O (1 at 2.66, 4 at 2.92 and 4 at 2.95 Å)", "Sc": "5 O (1 at 1.96 and 4 at 2.11 Å) [ScO₅ square pyramid]", "O1": "1 Sc at 1.96 Å and 5 Ba (1 at 2.66 and 4 at 2.95 Å)", "O2": "2 Sc at 2.11 Å (160° apart) and 4 Ba (2 at 2.77 and 2 at 2.92 Å)"}, "shortest_distances_of_other_pairs_Å": {"Ba–Sc": 3.38, "Ba–Ba": 3.89}, "lowest_mixture_of_other_formulas": [{"formula": "Ba3Sc4O9", "space_group": "R-3", "share_of_atoms": 0.727, "formation_energy_eV_per_atom": -3.522, "structure_is_by_analogy": true}, {"formula": "BaO", "space_group": "Fm-3m", "share_of_atoms": 0.273, "formation_energy_eV_per_atom": -2.759, "structure_is_from": "the Materials Project"}], "energy_above_that_mixture_meV_per_atom": -11}, "structure": {"cell": {"a": 4.149, "c": 21.417}, "sites": [["Ba", "2a", 0, 0, 0], ["Ba", "4e", 0, 0, 0.1817], ["Sc", "4e", 0, 0, 0.3971], ["O", "4e", 0, 0, 0.3058], ["O", "8g", 0, 0.5, 0.0856]], "relaxed_in": "r²SCAN", "before_relaxation": {"source": "a calculated one, made by putting other elements into a structure from the Materials Project or the Crystallography Open Database and relaxing it with the learned potential PET-OMat", "space_group": "I4/mmm", "cell": {"a": 4.193, "c": 21.623}, "sites": [["Ba", "2a", 0, 0, 0], ["Ba", "4e", 0, 0, 0.1813], ["Sc", "4e", 0, 0, 0.3972], ["O", "4e", 0, 0, 0.3061], ["O", "8g", 0, 0.5, 0.0855]]}}, "notes_on_the_results": {"notes": ["Through its 8 O, Ba1 shares faces with 2 Ba, edges with 4 Ba and 8 Sc, and corners with 8 Ba. Through its 9 O, Ba2 shares faces with 5 Ba and 4 Sc, edges with 4 Ba, and corners with 8 Ba and 1 Sc. Through its 5 O, Sc shares faces with 4 Ba, edges with 4 Ba, and corners with 1 Ba and 4 Sc (Sc–O–Sc 160°).", "The relaxed crystal is itself among the listed phases, one from OQMD.", "No moments survive from a start with parallel spins.", "The band gap is direct, at the zone-boundary point k = (0.5, 0.5, 0). Here k is in the reciprocal axes of the conventional cell."]}, "run_times": {"relaxation_and_ground_state": ["r²SCAN single point, 2 runs (11 atoms): 6 s (64 k-points, spin-polarised) and 7 s (243 k-points) on 4 vCPUs.", "r²SCAN relaxation (11 atoms, 64 k-points, 6 steps): 9 s on 4 vCPUs (AMD EPYC 9R45).", "r²SCAN single point with band energies (11 atoms, 64 k-points, bands at 52 k-points): 4 s on 16 vCPUs (AMD EPYC).", "r²SCAN single point with band energies (11 atoms, 64 k-points, bands at 7 k-points): 3 s on 4 vCPUs (AMD EPYC 9R05).", "Together these used 2.7 vCPU-minutes."]}}